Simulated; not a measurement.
{"formula": "MgIn5", "space_group": "P4/mmm", "property": "electric field gradients and quadrupole couplings", "method": {"name": "r²SCAN", "program": "dft", "known_error": "In our tests on 74 crystals, 83 quadrupole couplings of various elements lay typically 10% from the measured ones, and within 25% four times in five, though small ones can be far off."}, "notes": ["Spin–orbit coupling is left out, which can move the gradients at and beside In. In our tests it moved some heavy elements' by next to nothing, and Bi's in Bi₂Se₃ by over half."], "caution": "Some of these results are doubtful; see the notes after them.", "values": {"sites": null}, "structure": {"cell": {"a": 3.255, "c": 14.254}, "sites": [["Mg", "1a", 0, 0, 0], ["In", "1d", 0.5, 0.5, 0.5], ["In", "2g", 0, 0, 0.3241], ["In", "2h", 0.5, 0.5, 0.1514]], "relaxed_in": "r²SCAN", "starting_structure": "a calculated one from the Alexandria database"}, "ground_state": {"method": "r²SCAN", "program": "dft", "energy_above_hull_meV_per_atom": 19, "magnetic_order": "none"}, "notes_on_the_results": {"notes": ["The gradients are for atoms at rest. Vzz is the tensor's principal value of largest size, in 10²¹ V/m², and η its asymmetry. C_Q is the size of eQVzz/h, for ¹¹⁵In, which has spin 9/2 and Q = +772 mb (Stone, IAEA, INDC(NDS)-0833, 2021). A site's number counts its element's sites in the structure's order. None is given as a value, since a gradient at In didn't settle.", "At In1, Vzz = +2.88 along c and η = 0, so ¹¹⁵In has C_Q = 53.7 MHz and its highest NQR line at 8.96 MHz. A coarser mesh of k-points changes it by 19%.", "At In2, Vzz = +1.58 along c and η = 0, so ¹¹⁵In has C_Q = 29.5 MHz and its highest NQR line at 4.92 MHz. A coarser mesh of k-points changes it by 9%.", "The gradient at In3 didn't settle, since its Vzz of about −0.08 changes by 0.31 on a coarser mesh of k-points.", "By Löwdin's projections, In1's p orbital along the axis of Vzz holds 0.53 electrons, and the two across it 0.57 each on average; In2's p orbital along the axis of Vzz holds 0.53 electrons, and the two across it 0.56 each on average. These counts move charge from anions to cations, so they compare only between sites with like neighbours, and to about 0.03 electron. In our tests an imbalance of under 0.2 electron followed the gradient poorly.", "Vzz at other sites: Mg +0.17.", "At another element's site that isn't called unsure, a coarser mesh of k-points may change the gradient by up to a quarter, or by 0.04 × 10²¹ V/m² where it is small."]}, "run_times": {"this_property": ["r²SCAN single point with electric field gradients (6 atoms, 2,592 k-points): 11 s on 16 vCPUs (AMD EPYC).", "r²SCAN single point with electric field gradients (6 atoms, 1,176 k-points): 17 s on 4 vCPUs (AMD EPYC).", "r²SCAN single point (6 atoms, 576 k-points): 13 s on 4 vCPUs (AMD EPYC).", "Together these used 4.9 vCPU-minutes."]}}